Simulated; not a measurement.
{"title": "an adsorbed AlCl₂ taking Cl from the terrace, and leaving as AlCl₃, on RuAl(110) with 1 Cl on the cell's terrace", "sort": "a metal adatom's uptake of a ligand, and its desorption", "process": "chemical etching, by neutral molecules or atoms in a vacuum, with no ions, light or solvent", "equation": "*AlCl₂ + *Cl → AlCl₃(g)", "notation": "A star marks an atom or group that is bound to the metal, and (g) one molecule in the gas. The adatom is written with every ligand that touches it, whether or not that also touches the terrace.", "surface": "RuAl(110), with one Al adatom as *AlCl₂, and 1 further Cl on the terrace in each cell (1.0 per nm²). A learned potential relaxed 240 arrangements, and DFT 3 of the lowest that have just those ligands on the adatom, a further Cl near it and a whole terrace. The lowest that kept those ligands and the terrace in DFT is used, and another form may be lower.", "series": [{"series": "A metal's adatom takes a ligand from the terrace and desorbs (the element that it takes: Cl; the atoms of that element that it already has: 2; its other ligands, which are O atoms: 0; the atoms of that element on the cell's terrace: 1)", "what_changes": "the metal and its face", "here": "Al on RuAl(110)"}, {"series": "A metal's adatom takes a ligand from the terrace and desorbs (the metal and its face: Al on RuAl(110); the atoms of that element that it already has: 2; its other ligands, which are O atoms: 0; the atoms of that element on the cell's terrace: 1)", "what_changes": "the element that it takes", "here": "Cl"}, {"series": "A metal's adatom takes a ligand from the terrace and desorbs (the metal and its face: Al on RuAl(110); the element that it takes: Cl; its other ligands, which are O atoms: 0; the atoms of that element on the cell's terrace: 1)", "what_changes": "the atoms of that element that it already has", "here": 2}, {"series": "A metal's adatom takes a ligand from the terrace and desorbs (the metal and its face: Al on RuAl(110); the element that it takes: Cl; the atoms of that element that it already has: 2; its other ligands, which are O atoms: 0)", "what_changes": "the atoms of that element on the cell's terrace", "here": 1}], "method": {"slab": "The slab was cut from the bulk crystal, with 4 atomic layers. The lowest 2 are held at the bulk's places. For this record DFT relaxed all but the 32 held atoms of the slab's 68 (Al₃₃Ru₃₂Cl₃), in a periodic cell of 11.91 by 10.31 Å at 125° (1.00 nm²) that is 22.5 Å high.", "dft": "Plane-wave PAW DFT, with a cutoff of 510 eV (around which the plane waves fade out), a 3×3 mesh of k-points centred on Γ, Gaussian smearing of 0.2 eV and a dipole correction. Each gas is one molecule in a box, at the same cutoff. Structures were converged on r²SCAN+rVV10's own forces, to 0.03 eV/Å unless a doubt says otherwise, by our optimiser, in which a learned potential only chooses the next point. Each energy is then a single point with a search for lower electronic states, magnetic ones included. The values in rev-vdW-DF2 and RPBE are such single points on r²SCAN+rVV10's structures, and not those methods' own minima or saddles. RPBE has no dispersion term, so can put a state that dispersion binds, as it does a large adsorbed molecule, far too high.", "search": "Paths were searched with the potential PET-MAD (PET-MAD-S 1.6, learned from r²SCAN without spin), with D3(BJ) added. From 2 choices of reacting atoms it relaxed 96 poses with the bonds half made, tried to climb from 5 of them to saddles, and drove the bonds from 10 other starts, and found 15 paths, repeats included. The choices were of these sorts: with Cl pulled along the terrace; with Cl pulled off the terrace. 3 of the lowest paths were then tried in DFT. The record gives the lowest, preferring those without side reactions. Each saddle has a negative curvature in DFT, and was followed down on both sides. A lower path, or another reaction altogether, may exist. Beside those counts, a second search from 25 new starts, with another learned potential, offered DFT one further path. Lastly, a learned potential tried 183 hops, turns and uptakes, in search of a lower route, with any minima that the terrace's symmetry or an exchange of like atoms relates taken as one. That gave none.", "zero_point_terms": "They are harmonic, from the vibrations of 9 atoms at and around the reacting bonds, with all the others held.", "warnings": "The optimiser's points go through the program's interface for dynamics, which can warn of a trajectory's energy whenever the search jumps to an unrelated structure. A real change of electronic state at a given structure shows against its single point, and is then listed as a doubt."}, "known_errors": ["This sort of step hasn't been checked against measurements. In a related check of 14 measured bonds of H, O, Cl and I atoms to metals, r²SCAN+rVV10 overbound by a mean 12% (28% in the four with a halogen), where RPBE erred by 5%.", "In 25 such steps whose site and path were searched again, from other seeds and harder, the barrier moved by a mean 0.09 eV (16%). It fell by 0.1 to 0.2 eV in four, and rose by 0.1 to 0.5 eV in six. ", "Energies are electronic ones, extrapolated to no smearing, with no zero-point, thermal or entropy terms and no spin–orbit coupling. They hold for this slab and coverage, and the slab's size wasn't varied for this case.", "The adatom stands for one that a step edge, an ion or earlier etching has supplied, and the cost of making it isn't included. Real metals often etch through a thicker reacted layer, or as dimers and trimers, which weren't calculated."], "doubts": ["Some of these results are doubtful; see the notes after them."], "reacting_bonds": {"mechanism_searched": "The adatom binds one more Cl, which may also stay bound to the terrace. The path ends at the adsorbed AlCl₃, if that has a minimum, and the desorption is then given only as an energy.", "bonds_to_form": ["Al65–Cl68"], "bonds_free_to_break_or_stay": ["Ru50–Cl68", "Ru52–Cl68"]}, "outcome": "One saddle was found on the path. The step's largest rise is from the surface before the step to the products apart. At the path's end the new ligand is clear of the terrace.", "values": [{"quantity": "barrier", "definition": "The energy of the saddle less that of the surface before the step.", "eV": {"r²SCAN+rVV10": 0.21, "rev-vdW-DF2": 0.25, "RPBE": 0.26}, "agreement": "The slab's 2 methods with dispersion span 0.04 eV, or 19% of r²SCAN+rVV10's value.", "zero_point_term_to_add_eV": {"r²SCAN+rVV10": -0.01}}, {"quantity": "reverse barrier", "definition": "The energy of the saddle less that of the path's end.", "eV": {"r²SCAN+rVV10": 0.1, "rev-vdW-DF2": 0.11, "RPBE": 0.18}, "agreement": "The slab's 2 methods with dispersion span 0.01 eV.", "zero_point_term_to_add_eV": {"r²SCAN+rVV10": -0.01}}, {"quantity": "largest rise", "definition": "Each method's own largest rise from one state to a later one, between the reactants and the products, among the states that it calculated. In r²SCAN+rVV10 it's from the surface before the step to the products apart.", "eV": {"r²SCAN+rVV10": 2.67, "rev-vdW-DF2": 2.4, "RPBE": 1.23}, "agreement": "The slab's 2 methods with dispersion span 0.27 eV, or 10% of r²SCAN+rVV10's value.", "zero_point_term_to_add_eV": {"r²SCAN+rVV10": -0.02}}, {"quantity": "reaction energy", "definition": "The energy of the products apart less that of the surface before the step. It's negative where the step releases energy. The surface after was relaxed from this path's end, and may not be in its lowest form.", "eV": {"r²SCAN+rVV10": 2.67, "rev-vdW-DF2": 2.4, "RPBE": 1.23}, "agreement": "The slab's 2 methods with dispersion agree on the sign, and span 0.27 eV, or 10% of r²SCAN+rVV10's value. RPBE, without dispersion, has the same sign as r²SCAN+rVV10.", "zero_point_term_to_add_eV": {"r²SCAN+rVV10": -0.02}}, {"quantity": "reaction energy before anything leaves", "definition": "The energy of the path's end less that of the surface before the step. The path's end may not be the adsorbed product's lowest form.", "eV": {"r²SCAN+rVV10": 0.11, "rev-vdW-DF2": 0.14, "RPBE": 0.08}, "agreement": "The slab's 2 methods with dispersion agree on the sign, and span 0.03 eV, or 27% of r²SCAN+rVV10's value. RPBE, without dispersion, has the same sign as r²SCAN+rVV10.", "zero_point_term_to_add_eV": {"r²SCAN+rVV10": 0.01}}, {"quantity": "desorption energy of what leaves", "definition": "The energy of the products apart less that of the path's end. It includes the surface's relaxation afterwards, and no barrier to it was searched for. The path's end may not be the adsorbed product's lowest form.", "eV": {"r²SCAN+rVV10": 2.55, "rev-vdW-DF2": 2.26, "RPBE": 1.15}, "agreement": "The slab's 2 methods with dispersion agree on the sign, and span 0.29 eV, or 11% of r²SCAN+rVV10's value. RPBE, without dispersion, has the same sign as r²SCAN+rVV10.", "zero_point_term_to_add_eV": {"r²SCAN+rVV10": -0.02}}], "rate_constants": {"about": "log₁₀ of rates in s⁻¹ over one saddle at one site, by harmonic transition-state theory. Each takes its method's energies, and r²SCAN+rVV10's quantum vibrations of the atoms that the zero-point terms cover, with those under 50 cm⁻¹ raised to that. The spread is that of the methods with dispersion. It isn't the whole error, since tunnelling, other paths, anharmonic motion and the other atoms' entropy are left out. None is given where a barrier is too low for the theory, or from a molecule that the method binds by under 3kT. They haven't been checked against measurements, and aren't rates of growth or etching.", "tables": [{"of": "From the surface before the step over the saddle. The products lie above this saddle, so the whole step can be far slower.", "rates": [{"celsius": 25, "log10_per_second": {"r²SCAN+rVV10": 9.1, "rev-vdW-DF2": 8.5, "RPBE": 8.3}, "spread_in_decades": 0.6}, {"celsius": 250, "log10_per_second": {"r²SCAN+rVV10": 10.7, "rev-vdW-DF2": 10.3, "RPBE": 10.2}, "spread_in_decades": 0.4}, {"celsius": 600, "log10_per_second": {"r²SCAN+rVV10": 11.5, "rev-vdW-DF2": 11.3, "RPBE": 11.2}, "spread_in_decades": 0.2}]}, {"of": "Backwards from the path's end over the saddle.", "rates": [{"celsius": 25, "log10_per_second": {"r²SCAN+rVV10": 11.2, "rev-vdW-DF2": 10.9, "RPBE": 9.7}, "spread_in_decades": 0.3}, {"celsius": 250, "log10_per_second": {"r²SCAN+rVV10": 11.9, "rev-vdW-DF2": 11.7, "RPBE": 11.0}, "spread_in_decades": 0.2}, {"celsius": 600, "log10_per_second": {"r²SCAN+rVV10": 12.2, "rev-vdW-DF2": 12.1, "RPBE": 11.7}, "spread_in_decades": 0.1}]}]}, "notes": ["A separate search found no form of the adsorbed product that lies more than 0.05 eV below the path's end in r²SCAN+rVV10.", "In rev-vdW-DF2 the atoms' moments differ much from r²SCAN+rVV10's in the surface before the step, the saddle, the path's end and the surface after the step.", "In RPBE the atoms' moments differ much from r²SCAN+rVV10's in the surface before the step, the saddle, the path's end and the surface after the step."], "states": {"about": "All of these are r²SCAN+rVV10's, unless a key names another method. An atom's number is its place in the cell, and a bonded neighbour is any atom within about 1.3 times the sum of the covalent radii, which at a saddle can be a mere contact. Energies count from the surface before the step, with any arriving gas far away. An imaginary wavenumber is from DFT's curvature along a direction that the optimiser's model gave, so its size is a lower limit. Bader's charges are left out where their basins were doubtful, and on a slab with covalent bonds between like atoms, where their signs can mislead. Löwdin's are on another scale, and are too positive by the electrons that their orbitals miss, as their mean shows. Atoms' moments are Hirshfeld's. Where a molecule has no bound empty level, its LUMO is a state of its box. A d band's centre is taken from 10 eV below the Fermi level to 5 eV above. The dipole is the whole cell's, and is positive where its positive end is on top.", "in_order": [{"state": "the surface before the step", "is": "a minimum", "energy_eV": 0.0, "lengths_Å": {"Al65–Cl68": 3.56, "Ru50–Cl68": 2.49, "Ru52–Cl68": 2.48}, "bonded_neighbours_Å": {"Ru50": "Cl68 2.49, Al64 2.51, Al61 2.58, Al42 2.58, Al58 2.60, Al48 2.63, Al63 2.68, Ru52 2.91, Ru35 2.98, Ru56 3.02, Ru34 3.04", "Ru52": "Cl68 2.48, Al60 2.51, Al42 2.58, Al57 2.59, Al58 2.60, Al44 2.63, Al63 2.69, Ru50 2.91, Ru37 3.01, Ru36 3.02, Ru54 3.03", "Al65": "Cl66 2.10, Cl67 2.23, Ru55 2.42, Ru49 2.66, Al62 2.90, Al63 2.96", "Cl68": "Al63 2.42, Ru52 2.48, Ru50 2.49"}, "bader_charges_e": {"Ru50": -1.6, "Ru52": -1.6, "Al65": 2.09, "Cl68": -0.66}, "loewdin_charges_e": {"Ru50": 0.23, "Ru52": 0.23, "Al65": 0.56, "Cl68": -0.13, "mean of all atoms": 0.07}, "moments_muB": {"cell": 0.63, "Ru50": -0.26, "Ru52": -0.25, "Al65": 0.0, "Cl68": -0.03}, "work_function_eV": 5.42, "d_band_centres_from_the_fermi_level_eV": {"Ru50": -1.27, "Ru52": -1.28}, "cell's_moment_by_method_muB": {"r²SCAN+rVV10": 0.6, "rev-vdW-DF2": 0.0, "RPBE": 0.0}, "dipole_e_Å": -0.32}, {"state": "the path's start", "is": "a minimum", "energy_eV": 0.0, "lengths_Å": {"Al65–Cl68": 3.5, "Ru50–Cl68": 2.5, "Ru52–Cl68": 2.48}}, {"state": "the saddle", "is": "a saddle", "energy_eV": 0.21, "lengths_Å": {"Al65–Cl68": 2.51, "Ru50–Cl68": 2.76, "Ru52–Cl68": 2.74}, "angles_deg": {"Ru50–Cl68–Al65": 111, "Ru52–Cl68–Al65": 113}, "imaginary_wavenumber_per_cm": 71, "bonded_neighbours_Å": {"Ru50": "Al64 2.53, Al42 2.57, Al61 2.58, Al58 2.58, Al63 2.62, Al48 2.63, Cl68 2.76, Ru52 2.84, Ru35 2.99, Ru34 3.04, Ru56 3.10", "Ru52": "Al60 2.53, Al42 2.57, Al57 2.58, Al58 2.59, Al63 2.61, Al44 2.63, Cl68 2.74, Ru50 2.84, Ru37 3.00, Ru36 3.04, Ru54 3.10", "Al65": "Cl66 2.12, Cl67 2.18, Cl68 2.51, Ru55 2.52, Ru49 2.57, Al63 2.62", "Cl68": "Al65 2.51, Al63 2.54, Ru52 2.74, Ru50 2.76"}, "bader_charges_e": {"Ru50": -1.69, "Ru52": -1.69, "Al65": 2.12, "Cl68": -0.76}, "loewdin_charges_e": {"Ru50": 0.22, "Ru52": 0.22, "Al65": 0.6, "Cl68": -0.18, "mean of all atoms": 0.07}, "moments_muB": {"cell": 0.8, "Ru50": -0.28, "Ru52": -0.27, "Al65": 0.0, "Cl68": -0.01}, "work_function_eV": 5.08, "dipole_e_Å": -0.14}, {"state": "the path's end", "is": "a minimum", "energy_eV": 0.11, "lengths_Å": {"Al65–Cl68": 2.18, "Ru50–Cl68": 3.56, "Ru52–Cl68": 3.47}, "bonded_neighbours_Å": {"Ru50": "Al64 2.54, Al42 2.56, Al58 2.57, Al61 2.58, Al48 2.59, Al63 2.59, Ru52 2.90, Ru35 2.96, Ru34 3.00, Ru56 3.07", "Ru52": "Al60 2.54, Al42 2.57, Al58 2.57, Al57 2.58, Al63 2.59, Al44 2.59, Ru50 2.90, Ru37 2.97, Ru36 3.01, Ru54 3.07", "Al65": "Cl68 2.18, Cl67 2.18, Cl66 2.18, Ru49 2.58, Ru55 2.61, Al63 2.66", "Cl68": "Al65 2.18"}, "loewdin_charges_e": {"Ru50": 0.2, "Ru52": 0.21, "Al65": 0.62, "Cl68": -0.27, "mean of all atoms": 0.07}, "moments_muB": {"cell": 0.5, "Ru50": -0.23, "Ru52": -0.24, "Al65": 0.0, "Cl68": 0.0}, "work_function_eV": 5.1, "dipole_e_Å": -0.15, "other_bonds_since_the_reactants": "Ru55–Cl66 formed, and Al63–Cl68 parted"}, {"state": "the surface after the step", "is": "a minimum", "bonded_neighbours_Å": {"Ru50": "Al42 2.57, Al48 2.58, Al61 2.58, Al58 2.58, Al64 2.58, Al63 2.58, Ru34 2.97, Ru52 2.97, Ru35 2.97, Ru56 2.98", "Ru52": "Al42 2.57, Al57 2.58, Al44 2.58, Al60 2.58, Al58 2.58, Al63 2.58, Ru36 2.97, Ru50 2.97, Ru37 2.97, Ru54 2.98"}, "bader_charges_e": {"Ru50": -1.83, "Ru52": -1.83}, "loewdin_charges_e": {"Ru50": 0.19, "Ru52": 0.19, "mean of all atoms": 0.07}, "moments_muB": {"cell": 0.0, "Ru50": -0.3, "Ru52": -0.3}, "work_function_eV": 4.83, "cell's_moment_by_method_muB": {"r²SCAN+rVV10": 0.0, "rev-vdW-DF2": 0.0, "RPBE": 0.0}, "dipole_e_Å": 0.0}, {"state": "the leaving gas", "is": "a molecule of AlCl₃", "lengths_Å": {"Al65–Cl68": 2.07}, "bonded_neighbours_Å": {"Al65": "Cl66 2.07, Cl67 2.07, Cl68 2.07", "Cl68": "Al65 2.07"}, "bader_charges_e": {"Al65": 2.44, "Cl68": -0.81}, "loewdin_charges_e": {"Al65": 1.07, "Cl68": -0.28, "mean of all atoms": 0.06}, "homo_lumo_gap_eV": {"r²SCAN+rVV10": 6.52}}]}, "structures": {"about": "Positions in Å of the reacting groups and the atoms that hold them, with the vacuum along +z. The minima and saddles are r²SCAN+rVV10's. The slab is periodic in its plane, so two bonded atoms may be printed a cell apart.", "the path's start": "Ru49 3.04 4.17 12.43; Ru50 0.03 8.48 12.35; Ru52 2.94 8.43 12.35; Ru55 -0.10 4.19 12.30; Al62 1.46 2.11 12.26; Al63 1.45 6.21 12.25; Al65 1.18 4.17 14.35; Cl66 0.18 3.86 16.17; Cl67 3.31 4.50 14.90; Cl68 1.49 7.65 14.20", "the saddle": "Ru49 3.06 4.21 12.44; Ru50 0.07 8.45 12.34; Ru52 2.91 8.43 12.34; Ru55 -0.10 4.22 12.37; Al62 1.48 2.17 12.28; Al63 1.48 6.26 12.11; Al65 1.40 4.83 14.31; Cl66 -0.26 4.28 15.51; Cl67 3.40 4.32 15.02; Cl68 1.50 7.33 14.42", "the path's end": "Ru49 3.06 4.23 12.44; Ru50 0.04 8.44 12.29; Ru52 2.94 8.44 12.30; Ru55 -0.07 4.23 12.45; Al62 1.49 2.17 12.25; Al63 1.49 6.30 12.15; Al65 1.52 4.89 14.40; Cl66 -0.35 3.95 15.01; Cl67 3.35 3.87 15.01; Cl68 1.58 6.95 15.13"}, "notes_on_the_results": {"doubts": ["In r²SCAN+rVV10 this slab is slightly lower with weak magnetic moments, which may be an artefact of the functional."]}, "run_times": ["search for an adatom's site with the learned potential PET-MAD and D3(BJ), 2 runs (68 atoms): 311 to 391 s each on 16 vCPUs (AMD EPYC).", "r²SCAN+rVV10 relaxation, with the learned potential PET-MAD choosing the steps, 7 runs (64 to 68 atoms): 69 to 2,273 s each on 16 vCPUs (AMD EPYC, Intel Xeon).", "r²SCAN+rVV10 single point, with a search for lower electronic states, 10 runs (64 to 68 atoms): 611 to 2,966 s each on 16 vCPUs (AMD EPYC, Intel Xeon).", "r²SCAN+rVV10 relaxations of a molecule in the DFT code, from several shapes and spins (4 atoms): 47 s on 8 vCPUs (AMD EPYC).", "search for the step's paths with the learned potential PET-MAD and D3(BJ) (68 atoms): 399 s on 16 vCPUs (AMD EPYC).", "starts for a second search with the learned potential PET-MAD and D3(BJ) (68 atoms): 111 s on 8 vCPUs (AMD EPYC).", "searches for saddles and their ends with a learned potential, and not DFT, 6 runs (68 atoms): 10 to 49 s each on one shared H100.", "single points on a second search's paths with the learned potential PET-MAD and D3(BJ) (68 atoms): 51 s on 4 vCPUs (AMD EPYC).", "r²SCAN+rVV10 search for saddles and their ends in the DFT code, with the learned potential PET-MAD choosing the steps (68 atoms): 1,729 s on 16 vCPUs (AMD EPYC).", "r²SCAN+rVV10 relaxation of a molecule in the DFT code, with the learned potential PET-MAD choosing the steps, 2 runs (4 atoms): 15 to 24 s each on 8 vCPUs (AMD EPYC).", "r²SCAN+rVV10 single point of a molecule in the DFT code, with a search for lower electronic states, 2 runs (4 atoms): 15 to 27 s each on 8 vCPUs (AMD EPYC).", "rev-vdW-DF2 single point of a molecule in the DFT code, with a search for lower electronic states (4 atoms): 22 s on 8 vCPUs (AMD EPYC).", "RPBE single point of a molecule in the DFT code, with a search for lower electronic states (4 atoms): 12 s on 8 vCPUs (AMD EPYC).", "rev-vdW-DF2 single point, with a search for lower electronic states, 2 runs (68 atoms): 165 to 191 s each on 16 vCPUs (AMD EPYC, Intel Xeon).", "RPBE single point, with a search for lower electronic states, 2 runs (68 atoms): 168 to 172 s each on 16 vCPUs (Intel Xeon).", "rev-vdW-DF2 single points on 3 structures in the DFT code, with a search for lower electronic states (68 atoms): 641 s on 16 vCPUs (Intel Xeon).", "RPBE single points on 3 structures in the DFT code, with a search for lower electronic states (68 atoms): 362 s on 16 vCPUs (AMD EPYC).", "r²SCAN+rVV10 force constants by finite differences in the DFT code, 4 runs (64 to 68 atoms): 1,378 to 2,700 s each on 16 vCPUs (AMD EPYC, Intel Xeon).", "r²SCAN+rVV10 force constants by finite differences in the DFT code (4 atoms): 95 s on 8 vCPUs (Intel Xeon).", "relaxations with a learned potential, and not DFT (68 atoms): 1 s on one shared H100."]}